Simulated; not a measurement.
{"formula": "Ru(HF2)F3", "space_group": "C2/c", "property": "magnetic ground state among collinear orders", "method": {"name": "r²SCAN+rVV10", "program": "dft", "known_error": "On insulators without a U in our tests, it told rightly whether a magnet has a net moment or is an antiferromagnet in 124 of 135, missed measured ordered moments by 0.4 μB on average, and gave an order to 9 of 22 that really have none. Its competing phases and elements may have used any of our builds. Put on one zero, their energies agreed within 0.13 meV per atom in nine of ten, but about one magnetic run in fifty ended in another state."}, "notes": ["The moments are spins alone, and a site's is that within a sphere whose radius is about 0.4 of its atom's shortest bond. That holds only a third to three quarters of a 4d or 5d ion's spin.", "A label such as F3 counts that element's sites, in the structure's order.", "Without a U, the gap in r²SCAN+rVV10 of a compound with moments on an open d shell can be several times too narrow."], "caution": "Some of these results are doubtful; see the notes after them.", "values": {"magnetic_order": "antiferromagnetic", "kind_of_order_is_decided_in_this_method": true, "net_moment_μB_per_formula_unit": 0.0, "site_moments_μB": {"Ru": [1.08, -1.08], "F3": [0.19, -0.19]}, "list_of_orders": [{"order": "the ground state's order (spins opposed in all of the Ru–Ru pairs at 3.61 Å, none at 5.13 Å and all at 5.36 Å)", "energy_meV_per_magnetic_atom": -15.8}, {"order": "spins opposed in all of the Ru–Ru pairs at 3.61 Å, half at 5.13 Å and half at 5.36 Å", "energy_meV_per_magnetic_atom": -15.6}, {"order": "spins opposed in all of the Ru–Ru pairs at 3.61 Å, all at 5.13 Å and none at 5.36 Å", "energy_meV_per_magnetic_atom": -15.5}, {"order": "spins opposed in half of the Ru–Ru pairs at 3.61 Å, half at 5.13 Å and all at 5.36 Å", "energy_meV_per_magnetic_atom": -8.5}, {"order": "parallel spins", "energy_meV_per_magnetic_atom": 0}]}, "structure": {"cell": {"a": 9.107, "b": 5.659, "c": 7.218, "beta": 118.06}, "sites": [["Ru", "4a", 0, 0, 0], ["H", "4e", 0, 0.3307, 0.25], ["F", "4e", 0, 0.8533, 0.25], ["F", "8f", 0.0544, 0.3136, 0.4273], ["F", "8f", 0.2223, 0.0685, 0.1568]], "relaxed_in": "r²SCAN+rVV10", "starting_structure": "a calculated one from the Alexandria database"}, "ground_state": {"method": "r²SCAN+rVV10", "program": "dft", "energy_above_hull_meV_per_atom": 17}, "notes_on_the_results": {"notes": ["By their coarse meshes of k-points, the list's energies can be several meV off.", "Spins are opposed in all of the Ru–Ru pairs at 3.61 Å and in none at 5.13 Å. The spins form alternating (1 0 −1) layers, 3.4 Å apart.", "This is the lowest state found from 15 collinear starts. The list's distances and energies, per Ru, are from rougher runs with fewer k-points, on the structure relaxed from parallel spins. With the two compared states relaxed and with the full k-points, this state lies 16.0 meV per Ru below parallel spins. The list leaves out further states, from −8.2 up.", "The ground state leaves out spin–orbit coupling, which is strong on Ru, and can change or remove the moments, and with them the order and any gap."]}}